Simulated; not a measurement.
{"formula": "TiAsTe4", "space_group": "C2/m", "property": "one free layer's structure and bands, and the energy to peel it off the crystal", "method": {"name": "r²SCAN+rVV10", "program": "dft", "known_error": "In our tests its exfoliation energies lay within the wide scatter of measurements for three crystals and 35% under the one measurement for a fourth, and of gapless layers only graphene has been compared, whose work function it put 0.3 eV too low."}, "notes": ["Energies are for each Å² that the layer has in the crystal.", "The layer's values leave out spin–orbit coupling.", "The shortest contact between the crystal's layers is Te–Te.", "The layer was relaxed with about 14 Å of vacuum between its images, keeping its symmetry, and wasn't tested for distortions or unstable vibrations. Its cell is converged to about 0.3% by its stress, with any steps made between relaxations in fixed cells.", "The space group and the ground state are the bulk crystal's, as are the sizes of the errors in the later notes, though their warnings about the method hold for the layer too."], "structure": {"free_layer": {"layer_group_in_its_standard_setting": "p2/m11", "cell": {"a": 3.672, "b": 7.064, "gamma": 90.0}, "columns": ["element", "x", "y", "height_Å"], "atoms": [["Ti", 0.0, 0.0, 0.0], ["As", 0.5, 0.5, 0.0], ["Te", 0.0, 0.3112, -1.682], ["Te", 0.5, 0.8276, -1.668], ["Te", 0.5, 0.1724, 1.668], ["Te", 0.0, 0.6888, 1.682]], "relaxed_in": "r²SCAN+rVV10"}, "bulk_crystal": {"cell": {"a": 14.138, "b": 3.784, "c": 7.152, "beta": 118.39}, "sites": [["Ti", "2a", 0, 0, 0], ["As", "2d", 0, 0.5, 0.5], ["Te", "4i", 0.1332, 0, 0.8139], ["Te", "4i", 0.3715, 0, 0.7096]], "relaxed_in": "r²SCAN+rVV10", "starting_structure": "a calculated one from the Alexandria database"}}, "values": {"exfoliation_energy_meV_per_Å2": 22.3, "exfoliation_energy_meV_per_atom": 101, "layer_band_gap_eV": 0.0, "layer_states_at_fermi_level_per_eV_per_atom": 0.35, "layer_work_function_eV": 5.29, "layer_magnetic_order": "none", "layer_thickness_between_outermost_nuclei_Å": 3.36, "layer_strain_when_freed_percent": {"least": -3.0, "greatest": -1.2}, "layer_spacing_in_the_crystal_Å": 6.22, "shortest_contact_between_layers_Å": 3.63}, "ground_state": {"method": "r²SCAN+rVV10", "program": "dft", "energy_above_hull_meV_per_atom": 58, "magnetic_order": "none"}, "run_times": {"this_property": ["r²SCAN+rVV10 single point, 12 runs (6 atoms): from 13 s (120 k-points, spin-polarised, cell with vacuum) to 33 s (1,320 k-points) on 16 vCPUs, summing to 4.1 min.", "r²SCAN+rVV10 single point, 2 runs (6 atoms, 120 k-points, cell with vacuum): 17 to 35 s each on 4 vCPUs (AMD EPYC).", "r²SCAN+rVV10 relaxation in a fixed cell, 6 runs (6 atoms, 120 k-points, cell with vacuum): from 9 s to 15 s (both of those: 5 steps) on 16 vCPUs (AMD EPYC), summing to 73 s.", "r²SCAN+rVV10 single point with band energies (6 atoms, 120 k-points, bands at 161 k-points, cell with vacuum): 16 s on 16 vCPUs (AMD EPYC).", "Together these used 93 vCPU-minutes."]}}